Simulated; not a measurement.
{"conductor": "TiB2 (AlB2 type)", "boundary": "(11-24)[1-100] symmetric tilt boundary", "disorientation_deg": 56, "series": ["The resistance of grain boundaries in TiB2 (AlB2 type): symmetric tilt about [1-100]", "The resistance of grain boundaries in TiB2 (AlB2 type): twins by 180° about the boundary's normal", "The resistance of the (11-24)[1-100] symmetric tilt boundary in AlB2 type conductors"], "method": "Landauer transmission at zero bias between two semi-infinite perfect crystals, from plane-wave PAW DFT in our DFT code, in r²SCAN, PBEsol and LAK (the meta-GGA of Lebeda, Aschebrock and Kümmel), all on one structure. The junction's potential comes from a slab of 567 atoms, with about 25 Å or more of each crystal, k-points that span 57 Å or more, Fermi–Dirac occupations at 300 K and no search for lower electronic states. Each crystal's potential comes from a bulk run of its own. The plane waves fade out smoothly around 360 eV in r²SCAN, 330 eV in PBEsol and 570 eV in LAK. The conductance per area, G, is averaged over the electrons' energies at 300 K, with the atoms at rest, and is summed over 1,406 inequivalent k-points in r²SCAN, which the program refined. With G₁ and G₂ the perfect crystals' ballistic conductances, the specific resistance is 1/G − (1/G₁ + 1/G₂)/2, a formula that takes the arriving electrons' directions to be randomised. 1 fΩ m² is 10⁻¹⁵ Ω m². In r²SCAN, PBEsol and LAK we left out the program's second self-consistent run, at 300 K and on refined k-points.", "structure_found_by": "The clean boundary is flat, ordered and at 0 K. 1,989 trials on interatomic potentials, ranked by the learned potential PET-MAD, proposed its forms, at the crystal's own composition. r²SCAN relaxed the best in a periodic bicrystal, whose boundaries are about 12 Å apart, and this is the lowest that ended soundly, or the simplest that ties with it. It was then set between two perfect crystals at r²SCAN's lattice, which were held at the offset of that bicrystal's grains, and r²SCAN relaxed the 18 Å between them again, in a slab with about 7 Å or more of each.", "tests": "On 15 ordered grain boundaries in 11 conductors, 25 Å of each crystal in the slab changed the resistance by at most 0.5%. Relaxing a region about 10 Å thicker around each of those boundaries changed its resistance by at most 2%. As a second code, SIESTA with TBtrans repeated 200 of our smaller ordered boundaries in PBEsol, on the same structures and by the same formula. Of those, 95 had a guest, and 183 were drawn at random. It gave no result on 2 more. Our DFT code's whole resistance differed from SIESTA's by a median 1.3%, and by at most 20%.", "lab_check": "We found no usable measurement of the resistance of a boundary or fault in such a compound. On elemental metals' clean boundaries this method missed its lab check, as in earlier studies, since real polycrystals resisted up to several times as much.", "doubts": ["Some of these results are doubtful; see the notes after them."], "results": {"r²SCAN": {"specific_resistance_fOhm_m2": 5.51, "conductance_per_fOhm_m2": 0.1146, "perfect_crystal's_ballistic_conductance_per_fOhm_m2": 0.311, "percent_of_channels_reflected": 63.1, "program's_estimate_of_the_k_sum's_error_in_the_conductance_percent": 0.8}, "PBEsol": {"specific_resistance_fOhm_m2": 5.55, "conductance_per_fOhm_m2": 0.1135, "perfect_crystal's_ballistic_conductance_per_fOhm_m2": 0.306, "percent_of_channels_reflected": 62.9, "program's_estimate_of_the_k_sum's_error_in_the_conductance_percent": 0.8}, "LAK": {"specific_resistance_fOhm_m2": 5.36, "conductance_per_fOhm_m2": 0.118, "perfect_crystal's_ballistic_conductance_per_fOhm_m2": 0.321, "percent_of_channels_reflected": 63.2, "program's_estimate_of_the_k_sum's_error_in_the_conductance_percent": 0.8}}, "range_across_methods_as_percent_of_their_mean": 3.4, "resistivity_that_one_such_boundary_across_a_line_every_10_nm_would_add_uOhm_cm": {"r²SCAN": 55.1, "PBEsol": 55.5, "LAK": 53.6}, "copper_calculated_likewise": {"boundary": "Σ5 (210)[001] symmetric tilt boundary", "specific_resistance_fOhm_m2": {"r²SCAN": 0.142, "PBEsol": 0.14, "LAK": 0.146}, "this_boundary's_over_that": {"r²SCAN": 39, "PBEsol": 40, "LAK": 37}}, "the_boundary": {"about": "In r²SCAN, for the clean boundary in the periodic bicrystal. A bond joins unlike atoms within 2.97 Å. An atom is disturbed if its neighbours lie, as a root mean square, over a tenth of the shortest bond from their places in either grain.", "lattice_constants_A": [3.025, 3.025, 3.222], "energy_J_m2": 3.534, "excess_volume_A3_per_A2": 0.43, "repeat's_area_A2": 71.8, "the_boundary's_plane_is": "no mirror or glide plane", "disturbed_atoms_per_nm2": 54.3, "net_bonds_missing_per_nm2": 33.4, "shortest_distances_A": {"bicrystal": {"B–B": 1.7, "B–Ti": 2.21, "Ti–Ti": 2.61}, "bulk": {"B–B": 1.75, "B–Ti": 2.38, "Ti–Ti": 3.02}}}, "its_electrons": {"method": "r²SCAN", "percent_reflected_at_0.15_eV_below_the_Fermi_level_at_it_and_0.15_eV_above": [56, 63, 64], "least_and_most_Bader_charge_e": {"between_the_crystals": {"B": [-1.01, -0.52], "Ti": [1.26, 1.57]}, "in_the_lower_crystal": {"B": -0.77, "Ti": 1.54}}}, "structure": {"repeat_in_the_plane_A": [[10.4782, 0.0, 0.0], [0.0, 6.8542, 0.0]], "lower_crystal": {"fills_the_heights_below_A": 3.561, "vectors_A": [[5.2391, 0.0, 0.0], [0.0, 6.8542, 0.0], [-2.6195, 1.3349, 0.711]], "atoms_A": [["Ti", 3.929, 0.009, 3.916], ["B", 3.056, 0.586, 6.049], ["B", 4.803, 0.586, 6.049]]}, "atoms_between_A": [["B", 0.436, 3.436, 3.916], ["B", 2.183, 3.436, 3.918], ["B", 5.676, 3.436, 3.918], ["B", 7.423, 3.436, 3.916], ["Ti", 3.929, 0.007, 3.919], ["Ti", 9.169, 0.008, 3.919], ["B", 8.295, 4.77, 4.629], ["B", 10.042, 4.77, 4.629], ["B", 3.057, 4.771, 4.629], ["B", 4.802, 4.771, 4.629], ["Ti", 1.31, 1.345, 4.628], ["Ti", 6.549, 1.345, 4.628], ["B", 5.676, 6.105, 5.341], ["B", 7.422, 6.106, 5.338], ["B", 0.437, 6.106, 5.338], ["B", 2.183, 6.105, 5.341], ["Ti", 9.168, 2.681, 5.343], ["Ti", 3.929, 2.678, 5.339], ["B", 3.057, 0.584, 6.05], ["B", 4.802, 0.584, 6.05], ["B", 8.295, 0.586, 6.05], ["B", 10.042, 0.586, 6.05], ["Ti", 6.546, 4.011, 6.055], ["Ti", 1.313, 4.011, 6.055], ["B", 5.673, 1.92, 6.762], ["B", 2.185, 1.92, 6.762], ["B", 0.438, 1.921, 6.765], ["B", 7.421, 1.921, 6.764], ["Ti", 3.929, 5.349, 6.762], ["Ti", 9.168, 5.352, 6.763], ["B", 3.056, 3.256, 7.471], ["B", 4.803, 3.256, 7.47], ["Ti", 1.308, 6.686, 7.476], ["B", 10.042, 3.261, 7.478], ["Ti", 6.551, 6.686, 7.476], ["B", 8.295, 3.261, 7.478], ["Ti", 9.168, 1.16, 8.167], ["B", 0.434, 4.606, 8.179], ["B", 7.425, 4.606, 8.179], ["B", 2.183, 4.593, 8.187], ["B", 5.676, 4.593, 8.187], ["Ti", 3.929, 1.155, 8.191], ["Ti", 1.302, 2.498, 8.905], ["Ti", 6.557, 2.498, 8.905], ["B", 10.035, 5.939, 8.909], ["B", 8.302, 5.939, 8.909], ["B", 3.053, 5.927, 8.916], ["B", 4.806, 5.927, 8.916], ["Ti", 9.168, 3.862, 9.597], ["Ti", 3.929, 3.822, 9.596], ["B", 2.159, 0.391, 9.644], ["B", 5.699, 0.391, 9.644], ["B", 0.406, 0.404, 9.65], ["B", 7.453, 0.404, 9.65], ["Ti", 1.297, 5.197, 10.287], ["Ti", 6.562, 5.197, 10.287], ["B", 4.796, 1.7, 10.296], ["B", 3.062, 1.7, 10.296], ["B", 10.016, 1.736, 10.301], ["B", 8.32, 1.736, 10.301], ["B", 7.451, 3.119, 10.926], ["B", 0.407, 3.119, 10.926], ["B", 2.233, 3.078, 10.941], ["B", 5.625, 3.078, 10.941], ["Ti", 3.929, 6.447, 11.072], ["B", 4.811, 4.414, 11.759], ["B", 3.048, 4.414, 11.759], ["B", 8.29, 4.457, 11.774], ["B", 10.047, 4.457, 11.774], ["Ti", 1.278, 1.193, 11.784], ["Ti", 6.58, 1.193, 11.784], ["Ti", 9.168, 6.669, 12.371], ["Ti", 3.929, 2.029, 12.474], ["B", 7.467, 3.222, 12.663], ["B", 0.391, 3.222, 12.663], ["B", 5.714, 3.318, 12.688], ["B", 2.145, 3.318, 12.688], ["Ti", 1.32, 5.368, 13.257], ["Ti", 6.539, 5.368, 13.257], ["B", 10.024, 1.87, 13.305], ["B", 8.313, 1.87, 13.305], ["B", 5.613, 0.565, 13.863], ["B", 2.246, 0.565, 13.863], ["B", 7.396, 0.553, 13.895], ["B", 0.462, 0.553, 13.895], ["Ti", 9.168, 3.972, 13.958], ["Ti", 3.929, 4.155, 13.985], ["B", 8.297, 6.083, 14.615], ["B", 10.04, 6.083, 14.615], ["Ti", 1.344, 2.639, 14.641], ["B", 4.801, 6.118, 14.642], ["B", 3.057, 6.118, 14.642], ["Ti", 6.515, 2.639, 14.641], ["B", 0.439, 4.749, 15.351], ["B", 7.419, 4.749, 15.351], ["Ti", 9.168, 1.305, 15.372], ["B", 2.178, 4.772, 15.375], ["B", 5.68, 4.772, 15.375], ["Ti", 3.929, 1.317, 15.399], ["Ti", 6.539, -0.01, 16.06], ["Ti", 1.32, -0.01, 16.06], ["B", 3.057, 3.423, 16.063], ["B", 4.802, 3.424, 16.063], ["B", 10.043, 3.413, 16.075], ["B", 8.294, 3.413, 16.075], ["Ti", 9.168, 5.508, 16.77], ["Ti", 3.929, 5.52, 16.78], ["B", 0.44, 2.079, 16.785], ["B", 2.186, 2.084, 16.784], ["B", 5.673, 2.084, 16.784], ["B", 7.419, 2.079, 16.785], ["B", 10.042, 0.743, 17.494], ["B", 3.056, 0.75, 17.495], ["Ti", 6.551, 4.171, 17.493], ["Ti", 1.308, 4.171, 17.493], ["B", 4.802, 0.75, 17.494], ["B", 8.295, 0.743, 17.494], ["B", 0.436, 6.266, 18.203], ["B", 7.423, 6.266, 18.203], ["Ti", 3.929, 2.846, 18.204], ["B", 5.677, 6.269, 18.207], ["B", 2.181, 6.269, 18.207], ["Ti", 9.168, 2.839, 18.206], ["B", 10.04, 4.932, 18.916], ["B", 8.296, 4.932, 18.916], ["B", 4.803, 4.933, 18.916], ["B", 3.055, 4.933, 18.916], ["Ti", 6.55, 1.505, 18.918], ["Ti", 1.308, 1.505, 18.918], ["B", 2.183, 3.598, 19.629], ["B", 0.437, 3.597, 19.627], ["B", 7.421, 3.598, 19.627], ["B", 5.676, 3.598, 19.629], ["Ti", 9.168, 0.168, 19.627], ["Ti", 3.929, 0.17, 19.629], ["B", 4.803, 2.264, 20.339], ["B", 3.055, 2.264, 20.339], ["B", 10.042, 2.263, 20.339], ["B", 8.295, 2.263, 20.339], ["Ti", 1.311, 5.693, 20.343], ["Ti", 6.548, 5.693, 20.343], ["B", 7.422, 0.929, 21.051], ["B", 5.675, 0.929, 21.052], ["B", 2.183, 0.929, 21.052], ["B", 0.436, 0.929, 21.051], ["Ti", 3.929, 4.355, 21.05], ["Ti", 9.168, 4.354, 21.049]], "upper_crystal": {"fills_the_heights_above_A": 21.407, "vectors_A": [[-5.2391, 0.0, 0.0], [0.0, -6.8542, 0.0], [2.6195, -1.3349, 0.711]], "atoms_A": [["Ti", 3.929, 2.841, 18.208], ["B", 4.802, 2.263, 20.341], ["B", 3.056, 2.263, 20.341]]}}, "notes_on_the_results": {"doubts": ["Few or none of the search's random starts led straight to this form, so a lower one may well exist."]}, "run_times": ["r²SCAN relaxation between two leads, in our DFT code (267 atoms): 261 s on 32 vCPUs (AMD EPYC 9755).", "r²SCAN transmission in our DFT code (567 atoms): 1,312 s on one H100.", "PBEsol transmission in our DFT code (567 atoms): 1,281 s on one H100.", "LAK transmission in our DFT code (567 atoms): 1,457 s on one H100."]}